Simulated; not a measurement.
{"formula": "BiMn2O5", "space_group": "Pbam", "property": "relaxed structure and ground state", "method": {"name": "rev-vdW-DF2", "program": "VASP 6.6.1", "in_general": "The crystal is relaxed with density functional theory in VASP, a plane-wave PAW code, using rev-vdW-DF2, a nonlocal van der Waals functional, with spin. DFT starts from a learned potential's guess (PET-MAD or PET-OMat) where that lies near the starting structure, and from the starting structure too where the guess goes far. A few collinear magnetic orders are tried wherever a moment survives, and the relaxation keeps the starting symmetry unless such an order lowers it. All this is at 0 K, for perfectly ordered crystals, without zero-point energy, spin–orbit coupling or a Hubbard U. VASP gives the energies, forces and stresses, and our own optimiser moves the atoms and the cell, with the stress corrected for the finite cutoff.", "caveats": ["Spin–orbit coupling, which is left out, may narrow or close this gap. In our tests on 266 insulators with bismuth, pooled over methods from PBE and r²SCAN to hybrids and G₀W₀, it took 0.45 eV off the gap in the median, and up to 1.7.", "This functional's exchange is a GGA's, which makes a magnetic insulator's gap far too narrow, or closes it. In our test rev-vdW-DF2 gave NiCl₂ 1.0 eV, where HSE06 gave 4.2."]}, "notes": ["This functional's exchange is a GGA's, which makes a magnetic insulator's gap far too narrow, or closes it. In our test rev-vdW-DF2 gave NiCl₂ 1.0 eV, where HSE06 gave 4.2."], "values": {"volume_Å3_per_atom": 11.53, "density_g_per_cm3": 7.18, "formation_energy_eV_per_atom": -1.749, "band_gap_eV": 0.76, "least_direct_gap_eV": 0.78, "magnetic_order": "antiferromagnetic", "net_spin_moment_μB_per_formula_unit": 0.0, "largest_atomic_spin_moment_μB": 2.96}, "structure": {"cell": {"a": 7.491, "b": 8.595, "c": 5.732}, "sites": [["Bi", "4g", 0.1515, 0.3308, 0], ["Mn", "4e", 0, 0, 0.2604], ["Mn", "4h", 0.098, 0.6473, 0.5], ["O", "4f", 0, 0.5, 0.285], ["O", "4g", 0.1558, 0.0532, 0], ["O", "4h", 0.1494, 0.0705, 0.5], ["O", "8i", 0.1078, 0.7973, 0.2549]], "relaxed_in": "rev-vdW-DF2", "starting_structure": "a measured one from the Crystallography Open Database", "before_relaxation": {"space_group": "Pbam", "cell": {"a": 7.54, "b": 8.534, "c": 5.766}, "sites": [["Bi", "4g", 0.1597, 0.3357, 0], ["Mn", "4e", 0, 0, 0.262], ["Mn", "4h", 0.093, 0.646, 0.5], ["O", "4f", 0, 0.5, 0.281], ["O", "4g", 0.147, 0.075, 0], ["O", "4h", 0.147, 0.082, 0.5], ["O", "8i", 0.114, 0.824, 0.25]]}}, "measured": ["Measured at an unlisted temperature: a = 7.540 Å, b = 8.534 Å and c = 5.766 Å (Niizeki and Wachi, Zeitschrift für Kristallographie 127, 173, 1968; COD 9008146). The relaxed volume is 0.5% smaller. In the measured cell, the relaxed fractional coordinates put every atom within 0.24 Å of its measured place. One Mn atom's 5 nearest O in the measured crystal lie at a mean of 2.01 Å, and in the relaxed one the same atoms lie at a mean of 1.93 Å. Either the calculation or the measurement may be at fault, since published coordinates are often much less sure than the cell."], "notes_on_the_results": {"notes": ["Relaxed BiMn₂O₅: space group Pbam, 32 atoms in the primitive cell, 11.53 Å³ per atom, 7.18 g/cm³", "Neighbours: Bi has 8 O at 2.34 to 2.67 Å. Mn1 has 6 O (2 at 1.87, 2 at 1.92 and 2 at 1.95 Å) [MnO₆ octahedron, angles 80 to 97°]. Mn2 has 5 O (4 at 1.91 and 1 at 2.00 Å) [MnO₅ square pyramid]. O1 and O2 have 2 Mn at 1.91 to 1.95 Å (100° apart) and 2 Bi at 2.39 to 2.46 Å. O3 has 3 Mn (2 at 1.87 and 1 at 2.00 Å). O4 has 2 Mn at 1.91 and 1.92 Å (126° apart) and 2 Bi at 2.34 and 2.67 Å. The shortest Mn–Mn distance is 2.75 Å, Bi–Mn 3.34 Å and Bi–Bi 3.69 Å.", "DFT ends in this structure both from the starting structure and from a learned potential's guess.", "Formation energy: −1.749 eV per atom, from rhombohedral Bi (space group R-3m), antiferromagnetic γ-Mn (space group I4/mmm, not its usual form) and O₂ molecules.", "Magnetism: antiferromagnetic, with no net moment. Spins are parallel out to 2.75 Å, and opposed in all of the Mn2–Mn2 pairs at 2.93 Å and in all of the Mn1–Mn1 pairs at 2.98 Å. The moments within atomic spheres, whose radii are about 0.4 of each atom's shortest bond and so grow with it, are Mn1 ±2.22; Mn2 ±2.96 and ±2.92 μB.", "This is the lowest state found from 33 collinear starts. On the structure relaxed from parallel spins, rougher runs with fewer k-points give the states these energies in meV per Mn, by the share of pairs that are opposed: this order (none of Mn1–Mn1 at 2.79 Å, all of Mn2–Mn2 at 2.94 Å, all of Mn1–Mn1 at 2.99 Å, all of Mn1–Mn2 at 3.59 Å and half of Mn2–Mn2 at 4.14 Å), −62; none of Mn1–Mn1 at 2.79 Å, all of Mn2–Mn2 at 2.94 Å, none of Mn1–Mn1 at 2.99 Å, all of Mn1–Mn2 at 3.59 Å and half of Mn2–Mn2 at 4.14 Å, −58; all of Mn1–Mn1 at 2.79 Å, all of Mn2–Mn2 at 2.94 Å, none of Mn1–Mn1 at 2.99 Å, half of Mn1–Mn2 at 3.59 Å and none of Mn2–Mn2 at 4.14 Å, −50; parallel, 0. With each relaxed and with the full k-points, this state lies 74 meV per Mn below parallel spins. The list leaves out further states, from −50 up.", "Band gap (rev-vdW-DF2): 0.76 eV, indirect. The least direct gap is 0.78 eV. That is in the zone of the magnetic cell, which is twice as large as the crystal's primitive cell and folds its bands. Spin–orbit coupling, which is left out, may narrow or close this gap. In our tests on 266 insulators with bismuth, pooled over methods from PBE and r²SCAN to hybrids and G₀W₀, it took 0.45 eV off the gap in the median, and up to 1.7."]}, "run_times": {"this_calculation": ["The learned potential PET-OMat, first guess at the structure, which DFT may not use (32 atoms): 13 s on 4 vCPUs (AMD EPYC).", "VASP, rev-vdW-DF2 single point, 42 runs (spin-polarised): from 2.8 min (32 atoms, 24 k-points, light settings) to 52 min (64 atoms, 36 k-points) on 32 vCPUs, summing to 6.5 h.", "The learned potential PET-OMat, finite-difference Hessian to precondition DFT's relaxation, 7 runs: from 13 s (32 atoms) to 21 s (64 atoms) on 4 vCPUs (AMD EPYC), summing to 2.1 min.", "VASP, rev-vdW-DF2 relaxation, 7 runs (spin-polarised): from 20 min (32 atoms, 24 k-points, 4 steps) to 2.0 h (64 atoms, 18 k-points, 5 steps) on 32 vCPUs (AMD EPYC), summing to 7.6 h.", "VASP, rev-vdW-DF2 single point with band energies (64 atoms, 36 k-points, bands at 69 k-points, spin-polarised): 4.8 h on 32 vCPUs (AMD EPYC).", "Together these used 606 vCPU-hours."]}}